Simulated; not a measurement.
{"formula": "BAsO4", "space_group": "I-4", "property": "point defect", "of": {"defect": "Si on As's site"}, "method": {"name": "r²SCAN supercell at one k-point, searched from several starting structures in PBEsol, corrected for its size, and set against HSE06's band edges", "program": "VASP 6.6.1, with our DFT code for the band edges and the permittivity, and pydefect 0.10.1 for the correction", "known_error": "Twenty-four acceptors' levels were 0.26 eV from measured ones on average, and mostly too deep, and localised holes were up to 0.8 eV too deep; formation energies were 0.5 eV off for Schottky and Frenkel pairs, nearly all in halides, and a like calculation of neutral oxygen vacancies was 0.8 eV off."}, "notes": ["Charges from +1 to −1 were calculated, in a supercell of 78 atoms whose images lie 10.0 Å apart. There, at one mean-value k-point, away from Γ, VASP relaxed nine defect structures with PBEsol, and then, with r²SCAN, the best at each charge that the defect held. A relaxation stops, often at its first step in the second functional, once it is predicted to gain under 4 meV more in the first or 8 meV in the second, and that gain is counted. One that runs out of steps may have up to 50 meV left. The size correction (after Kumagai and Oba) uses a static permittivity of 5.1 to 6.0 by axis.", "The remaining notes are on the crystal's structure and ground state.", "The gap in r²SCAN is typically 20 to 30% too narrow, by our tests."], "caution": "Some of these results are doubtful; see the notes after them.", "structure": {"cell": {"a": 4.486, "c": 6.813}, "sites": [["B", "2a", 0, 0, 0], ["As", "2c", 0, 0.5, 0.25], ["O", "8g", 0.1579, 0.2246, 0.1175]], "relaxed_in": "r²SCAN", "starting_structure": "a measured one from the Crystallography Open Database"}, "values": {"host_band_gap_eV": 6.86, "stable_charges": [0, -1], "further_charges_may_be_stable": true, "transition_levels": [{"charges": "0/-1", "above_valence_band_eV": 2.4, "below_conduction_band_eV": 4.47, "kind": "hole localised at the defect"}], "formation_energy_with_fermi_level_at_valence_band_top_eV": {"0": 1.81, "-1": 4.2}, "formation_energy_with_fermi_level_in_mid_gap_eV": 0.77, "growth_for_these_energies": {"favours_the_defect": "most", "chemical_potentials_from_elements_at_0_K_eV": {"Si": -6.86, "As": -1.84}, "in_equilibrium_with": ["O₂ gas at 1000 K and 1 bar", "solid B₂O₃ from the Materials Project", "solid SiO₂ from the Materials Project"]}, "unpaired_electrons": {"0": 1, "-1": 0}, "capture_of_a_carrier": {"charge_before": 0, "captures": "electron", "zero_phonon_line_eV": 4.47, "relaxation_energy_eV": 1.43, "mean_phonon_energy_meV": 102, "huang_rhys_factor": 14.0, "classical_barrier_to_nonradiative_capture_eV": 1.61, "emission_peak_if_radiative_eV": 3.03, "emission_width_at_300_K_eV": 0.92}}, "ground_state": {"method": "r²SCAN", "program": "our DFT code", "energy_above_hull_meV_per_atom": 0, "magnetic_order": "none"}, "notes_on_the_results": {"notes": ["Aligned by the mean electrostatic potential, HSE06's valence-band top lies 0.86 eV below r²SCAN's, and its conduction-band bottom 0.50 eV above r²SCAN's, whose gap is 5.50 eV with the supercell's settings. Unless it is said below, a deep level stays put while those edges move, so its depth changes by that edge's shift.", "At the level (0/−1) the hole is localised on a single O (one with 1 B and 1 Si neighbours). Its energy is taken from the orbital that it empties, in the distorted cell with that orbital filled, since r²SCAN would spread it out, and moves with the valence-band top from r²SCAN to HSE06. It isn't known whether the defect can turn positive, since no starting structure put a second hole into the first one's distortion.", "At a charge of −1, it has 4 O at 1.62 Å, where As had 4 O at 1.69 Å. At a charge of 0 the defect has the localised hole. 78% of its orbital is on one O, with 10% on another O nearby. The first O's bond to B, of 1.40 Å, lengthens by 0.12 Å, and its bond to Si, of 1.62 Å, lengthens by 0.11 Å.", "At a charge of 0 the defect can capture an electron from the conduction-band bottom, which frees 4.47 eV. The atoms then move, by 1.5 amu^½ Å in mass-weighted distance, and give 1.43 eV to phonons, so the emission peaks at 3.03 eV. Of that relaxation, 0.34 eV is the correction for the cell's size, mostly for the ions' polarisation beyond it. The motion and its forces are only those within the cell. By the forces that set off that motion, the phonons' mean energy is 102 meV, and so the Huang–Rhys factor is 14. That makes the band 0.90 eV wide at half its height in the cold, and 0.92 eV at 300 K. The two states' parabolas cross 1.6 eV up, which is the classical barrier to capture without light. Any error in HSE06's gap passes into these energies. Stiff modes rule the phonons' mean energy, so the Huang–Rhys factor is a lower bound. The electron is taken from its band's edge, though by this method it first traps itself in this crystal, by 1.21 eV, which would lower the zero-phonon line by as much. In our tests in GaN, this method's emission peaks were 0.15 to 0.9 eV too low.", "These further numbers aren't settled. A state at a charge of +1 isn't counted, since this method can't put a further, loosely held hole on the same footing as the trapped first one. If it is counted, then by r²SCAN's own states, at +1, 0 and −1, without the trapped one, (+1/0) lies 0.77 eV above the valence-band top.", "By this method a hole also traps itself in the perfect crystal, by 0.91 eV, so no more than the rest of its depth binds it to the defect.", "O₂ is taken as no richer than at 1000 K and 1 bar, and all else is at 0 K. With the Fermi level less than 2.66 eV below the conduction-band bottom its energy is below zero, so it would form until it had pushed the Fermi level back.", "Only the nearest neighbours are listed, so longer bonds may be left out. HSE06 often makes so wide a gap too narrow, by a few tenths of an eV or, in the widest, by over 2 eV, so levels may lie further from one edge or both than is given, and one just inside the true gap may be missed. The edges' error also passes into the formation energies of charged states, and of those with a shallow or localised carrier.", "The remaining notes are on the crystal's structure and ground state.", "An estimate puts this formula's other structure higher. It rests on a stored DFT result in our DFT code's r²SCAN+rVV10, shifted by a fit to the scale of our DFT code's r²SCAN. Only the shift depends on a structure that a learned potential relaxed."]}, "run_times": {"this_property": ["Our DFT code, r²SCAN single point (6 atoms, 5×5×5 k-mesh): 4 s on 4 vCPUs (Intel Xeon 6975P-C).", "Our DFT code, HSE06 single point with band energies (6 atoms, 75 k-points, bands at 2 k-points): 12 s on 16 vCPUs (Intel Xeon).", "Our DFT code, r²SCAN single point with band energies (6 atoms, 7×7×7 k-mesh, bands at 4 k-points): 6 s on 4 vCPUs (Intel Xeon).", "Our DFT code, r²SCAN DFPT Γ-point phonons, permittivity and Born charges with their ground state (6 atoms, 5×5×5 k-mesh, further k-points of its own for the field's response): 17 s on 4 vCPUs (AMD EPYC).", "pydefect, finite-size charge corrections, 16 runs: 2 to 4 s each on 4 vCPUs (AMD EPYC), summing to 41 s.", "Its runs, timed or not, include those on the perfect crystal, and any on an element, but not those behind its hull of competing phases."]}}